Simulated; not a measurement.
{"formula": "NiCoSe6", "space_group": "P-1", "property": "band gap", "method": {"name": "HSE06, without phonons or spin–orbit coupling", "program": "dft", "known_error": "In our tests HSE06 left no gap in two magnets that are measured to have one of about 1 eV or more."}, "notes": ["The calculation keeps the crystal's symmetry, so it could miss a gap that needs orbitals or charges to order, or atoms to pair.", "The remaining notes are on the crystal's structure and ground state.", "r²SCAN can give a metal moments that are too large, or that the real one lacks, and can choose the wrong order."], "caution": "The crystal's structure or ground state is in some doubt; see the notes after the results.", "structure": {"cell": {"a": 5.748, "b": 5.83, "c": 6.115, "alpha": 63.43, "beta": 61.68, "gamma": 86.42}, "sites": [["Ni", "1a", 0, 0, 0], ["Co", "1e", 0.5, 0.5, 0], ["Se", "2i", 0.1952, 0.6854, 0.8523], ["Se", "2i", 0.2018, 0.4159, 0.4847], ["Se", "2i", 0.3147, 0.0771, 0.127]], "relaxed_in": "r²SCAN", "starting_structure": "a calculated one from the Alexandria database"}, "values": {"band_gap_eV": 0.0, "sizes_of_the_largest_moments_within_atomic_spheres_μB": {"Ni": 1.18, "Co": 0.11}}, "ground_state": {"method": "r²SCAN", "program": "dft", "energy_above_hull_meV_per_atom": 104, "band_gap_eV": 0.0, "magnetic_order": "antiferromagnetic"}, "notes_on_the_results": {"notes": ["The valence and conduction bands overlap, by at least 0.03 eV.", "The remaining notes are on the crystal's structure and ground state.", "The ground state's bands, in r²SCAN, touch or overlap only slightly, and that functional can close a real gap."]}, "run_times": {"this_property": ["HSE06 single point with band energies, 2 runs (16 atoms, 60 k-points, bands at 15 k-points, spin-polarised): 1.8 min each on 32 vCPUs (AMD EPYC).", "PBEsol+U single point, 6 runs (16 atoms, 8 k-points, spin-polarised): 14 to 21 s each on 4 vCPUs (AMD EPYC), summing to 1.9 min.", "PBEsol+U search for the lowest filling of the orbitals (16 atoms, 8 k-points, spin-polarised, light settings): 2.4 min on 4 vCPUs (AMD EPYC).", "Together these used 2.2 vCPU-hours."]}}